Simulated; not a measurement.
{"formula": "CsSb2F7", "space_group": "C2/c", "property": "shifts of the vibrations at Γ with pressure", "method": {"name": "harmonic modes at Γ, from force constants by perturbation theory in r²SCAN, in cells with 2% less and more volume, with the shape and atoms relaxed", "program": "The DFT code, with our own scripts for the modes and their slopes", "known_error": "In our tests on 14 insulators without moments, half of 62 measured slopes, all under 10 cm⁻¹ per GPa, were met within 0.4, and nine in ten within 1.1."}, "notes": ["A Grüneisen parameter is −d ln ν/d ln V, and a slope is that times the frequency over the bulk modulus, both at zero pressure and 0 K.", "A line whose frequency is imaginary or zero is given no shift.", "Under 50 cm⁻¹ neither a Grüneisen parameter nor a slope counts as a value, since a small error in the forces can change them much.", "In our tests, two codes' Grüneisen parameters differed by up to 0.15 for lines above 170 cm⁻¹, and mostly by up to 0.4 for those from 90 to 150, and none under 90 was compared. For a line near 90 cm⁻¹ that pressure softens fast, they were −5.9 and −4.4.", "Polar modes are taken at their transverse frequencies.", "The cell's angles change too, so the axes' changes needn't add up to the volume's.", "A negative frequency is an imaginary one.", "Wavevectors q are in the reciprocal axes of the conventional cell.", "The values leave out spin–orbit coupling.", "The remaining notes are on the crystal's structure and ground state.", "The gap of a halide in r²SCAN is typically 25 to 35% too narrow, by our tests."], "caution": "Some of these results are doubtful; see the notes after them.", "structure": {"cell": {"a": 19.683, "b": 5.411, "c": 7.11, "beta": 83.63}, "sites": [["Cs", "4e", 0, 0.7829, 0.25], ["Sb", "8f", 0.1656, 0.256, 0.2357], ["F", "4c", 0.25, 0.25, 0], ["F", "8f", 0.07, 0.3117, 0.3514], ["F", "8f", 0.1182, 0.1253, 1.0313], ["F", "8f", 0.1606, 0.4064, 0.6473]], "relaxed_in": "r²SCAN", "starting_structure": "a calculated one from the Materials Project"}, "values": {"highest_mode_slope_cm-1_per_GPa": -4.0, "highest_mode_gruneisen_parameter": -0.08, "least_gruneisen_parameter_of_modes_from_50_cm-1": -0.26, "modes": [{"frequency_cm-1": -17, "symmetry": "Au", "allowed_in": "infrared", "gruneisen_parameter": null, "slope_cm-1_per_GPa": null, "kinetic_energy_and_motion": "F 84%; bends Sb₂F₇ groups"}, {"frequency_cm-1": 34, "symmetry": "Bg", "allowed_in": "Raman", "gruneisen_parameter": null, "slope_cm-1_per_GPa": null, "kinetic_energy_and_motion": "Sb 60%, F 39%; turns Sb₂F₇ groups"}, {"frequency_cm-1": 38, "symmetry": "Bu", "allowed_in": "infrared", "gruneisen_parameter": null, "slope_cm-1_per_GPa": null, "kinetic_energy_and_motion": "F 62%, Sb 30%"}, {"frequency_cm-1": 52, "symmetry": "Bg", "allowed_in": "Raman", "gruneisen_parameter": 2.2, "slope_cm-1_per_GPa": 9.7, "kinetic_energy_and_motion": "Cs 76%"}, {"frequency_cm-1": 52, "symmetry": "Bu", "allowed_in": "infrared", "gruneisen_parameter": 1.2, "slope_cm-1_per_GPa": 5.4, "kinetic_energy_and_motion": "Cs 64%, Sb 22%"}, {"frequency_cm-1": 52, "symmetry": "Ag", "allowed_in": "Raman", "gruneisen_parameter": 1.8, "slope_cm-1_per_GPa": 7.8, "kinetic_energy_and_motion": "Sb 59%, F 40%; turns Sb₂F₇ groups"}, {"frequency_cm-1": 54, "symmetry": "Ag", "allowed_in": "Raman", "gruneisen_parameter": 1.1, "slope_cm-1_per_GPa": 5.3, "kinetic_energy_and_motion": "Cs 66%, Sb 22%"}, {"frequency_cm-1": 56, "symmetry": "Au", "allowed_in": "infrared", "gruneisen_parameter": 3.1, "slope_cm-1_per_GPa": 14.5, "kinetic_energy_and_motion": "F 56%, Cs 26%, Sb 18%"}, {"frequency_cm-1": 60, "symmetry": "Au", "allowed_in": "infrared", "gruneisen_parameter": 3.3, "slope_cm-1_per_GPa": 16.8, "kinetic_energy_and_motion": "Sb 47%, F 43%; shifts Sb₂F₇ groups"}, {"frequency_cm-1": 67, "symmetry": "Bg", "allowed_in": "Raman", "gruneisen_parameter": 2.9, "slope_cm-1_per_GPa": 16.5, "kinetic_energy_and_motion": "F 64%, Sb 19%, Cs 17%; turns Sb₂F₇ groups"}, {"frequency_cm-1": 68, "symmetry": "Au", "allowed_in": "infrared", "gruneisen_parameter": 2.0, "slope_cm-1_per_GPa": 11.5, "kinetic_energy_and_motion": "Sb 58%, Cs 21%, F 21%; shifts Sb₂F₇ groups"}, {"frequency_cm-1": 70, "symmetry": "Bg", "allowed_in": "Raman", "gruneisen_parameter": 1.4, "slope_cm-1_per_GPa": 8.0, "kinetic_energy_and_motion": "Cs 94%"}, {"frequency_cm-1": 74, "symmetry": "Bu", "allowed_in": "infrared", "gruneisen_parameter": 2.7, "slope_cm-1_per_GPa": 16.7, "kinetic_energy_and_motion": "F 62%, Sb 22%, Cs 15%"}, {"frequency_cm-1": 78, "symmetry": "Bu", "allowed_in": "infrared", "gruneisen_parameter": 2.1, "slope_cm-1_per_GPa": 13.5, "kinetic_energy_and_motion": "Cs 51%, F 44%"}, {"frequency_cm-1": 83, "symmetry": "Ag", "allowed_in": "Raman", "gruneisen_parameter": 2.2, "slope_cm-1_per_GPa": 15.6, "kinetic_energy_and_motion": "F 40%, Sb 32%, Cs 27%; turns Sb₂F₇ groups"}, {"frequency_cm-1": 91, "symmetry": "Bg", "allowed_in": "Raman", "gruneisen_parameter": 1.3, "slope_cm-1_per_GPa": 9.7, "kinetic_energy_and_motion": "F 52%, Sb 42%; turns Sb₂F₇ groups"}, {"frequency_cm-1": 92, "symmetry": "Ag", "allowed_in": "Raman", "gruneisen_parameter": 2.2, "slope_cm-1_per_GPa": 16.8, "kinetic_energy_and_motion": "F 61%, Sb 36%; turns Sb₂F₇ groups"}, {"frequency_cm-1": 93, "symmetry": "Au", "allowed_in": "infrared", "gruneisen_parameter": 2.3, "slope_cm-1_per_GPa": 18.1, "kinetic_energy_and_motion": "F 76%; bends Sb₂F₇ groups"}, {"frequency_cm-1": 95, "symmetry": "Au", "allowed_in": "infrared", "gruneisen_parameter": 0.7, "slope_cm-1_per_GPa": 5.4, "kinetic_energy_and_motion": "F 74%, Sb 25%; bends Sb₂F₇ groups"}, {"frequency_cm-1": 95, "symmetry": "Bu", "allowed_in": "infrared", "gruneisen_parameter": 3.0, "slope_cm-1_per_GPa": 23.6, "kinetic_energy_and_motion": "F 92%; bends Sb₂F₇ groups"}, {"frequency_cm-1": 103, "symmetry": "Bu", "allowed_in": "infrared", "gruneisen_parameter": 1.6, "slope_cm-1_per_GPa": 14.1, "kinetic_energy_and_motion": "F 65%, Sb 27%; bends Sb₂F₇ groups"}, {"frequency_cm-1": 107, "symmetry": "Ag", "allowed_in": "Raman", "gruneisen_parameter": 0.6, "slope_cm-1_per_GPa": 5.0, "kinetic_energy_and_motion": "Sb 50%, F 49%"}, {"frequency_cm-1": 108, "symmetry": "Bg", "allowed_in": "Raman", "gruneisen_parameter": 1.1, "slope_cm-1_per_GPa": 9.6, "kinetic_energy_and_motion": "F 58%, Sb 37%"}, {"frequency_cm-1": 126, "symmetry": "Ag", "allowed_in": "Raman", "gruneisen_parameter": 1.5, "slope_cm-1_per_GPa": 15.7, "kinetic_energy_and_motion": "F 89%; bends Sb₂F₇ groups"}, {"frequency_cm-1": 131, "symmetry": "Bg", "allowed_in": "Raman", "gruneisen_parameter": 0.6, "slope_cm-1_per_GPa": 6.9, "kinetic_energy_and_motion": "F 78%, Sb 22%; bends Sb₂F₇ groups"}, {"frequency_cm-1": 156, "symmetry": "Bg", "allowed_in": "Raman", "gruneisen_parameter": 1.1, "slope_cm-1_per_GPa": 15.0, "kinetic_energy_and_motion": "F 73%, Sb 26%; bends Sb₂F₇ groups"}, {"frequency_cm-1": 159, "symmetry": "Bu", "allowed_in": "infrared", "gruneisen_parameter": 0.8, "slope_cm-1_per_GPa": 10.5, "kinetic_energy_and_motion": "F 95%; bends Sb₂F₇ groups"}, {"frequency_cm-1": 161, "symmetry": "Au", "allowed_in": "infrared", "gruneisen_parameter": 0.8, "slope_cm-1_per_GPa": 10.4, "kinetic_energy_and_motion": "F 94%; bends Sb₂F₇ groups"}, {"frequency_cm-1": 170, "symmetry": "Ag", "allowed_in": "Raman", "gruneisen_parameter": 0.84, "slope_cm-1_per_GPa": 12.1, "kinetic_energy_and_motion": "F 86%; bends Sb₂F₇ groups"}, {"frequency_cm-1": 177, "symmetry": "Au", "allowed_in": "infrared", "gruneisen_parameter": 0.62, "slope_cm-1_per_GPa": 9.2, "kinetic_energy_and_motion": "F 90%; bends Sb₂F₇ groups"}, {"frequency_cm-1": 179, "symmetry": "Bu", "allowed_in": "infrared", "gruneisen_parameter": 0.77, "slope_cm-1_per_GPa": 11.6, "kinetic_energy_and_motion": "F 94%; bends Sb₂F₇ groups"}, {"frequency_cm-1": 210, "symmetry": "Ag", "allowed_in": "Raman", "gruneisen_parameter": 0.18, "slope_cm-1_per_GPa": 3.2, "kinetic_energy_and_motion": "F 76%, Sb 24%; bends Sb₂F₇ groups"}, {"frequency_cm-1": 220, "symmetry": "Bu", "allowed_in": "infrared", "gruneisen_parameter": -0.03, "slope_cm-1_per_GPa": -0.5, "kinetic_energy_and_motion": "F 78%, Sb 22%; bends Sb₂F₇ groups"}, {"frequency_cm-1": 235, "symmetry": "Bg", "allowed_in": "Raman", "gruneisen_parameter": 0.44, "slope_cm-1_per_GPa": 8.7, "kinetic_energy_and_motion": "F 83%, Sb 17%; bends Sb₂F₇ groups"}, {"frequency_cm-1": 239, "symmetry": "Au", "allowed_in": "infrared", "gruneisen_parameter": 0.26, "slope_cm-1_per_GPa": 5.3, "kinetic_energy_and_motion": "F 90%"}, {"frequency_cm-1": 245, "symmetry": "Bg", "allowed_in": "Raman", "gruneisen_parameter": 0.26, "slope_cm-1_per_GPa": 5.5, "kinetic_energy_and_motion": "F 92%; bends Sb₂F₇ groups"}, {"frequency_cm-1": 252, "symmetry": "Ag", "allowed_in": "Raman", "gruneisen_parameter": 0.21, "slope_cm-1_per_GPa": 4.5, "kinetic_energy_and_motion": "F 97%; bends Sb₂F₇ groups"}, {"frequency_cm-1": 254, "symmetry": "Au", "allowed_in": "infrared", "gruneisen_parameter": 0.34, "slope_cm-1_per_GPa": 7.3, "kinetic_energy_and_motion": "F 93%; bends Sb₂F₇ groups"}, {"frequency_cm-1": 256, "symmetry": "Bu", "allowed_in": "infrared", "gruneisen_parameter": 0.19, "slope_cm-1_per_GPa": 4.1, "kinetic_energy_and_motion": "F 84%, Sb 15%; bends Sb₂F₇ groups"}, {"frequency_cm-1": 262, "symmetry": "Bu", "allowed_in": "infrared", "gruneisen_parameter": 0.28, "slope_cm-1_per_GPa": 6.2, "kinetic_energy_and_motion": "F 91%; bends Sb₂F₇ groups"}, {"frequency_cm-1": 266, "symmetry": "Au", "allowed_in": "infrared", "gruneisen_parameter": 0.15, "slope_cm-1_per_GPa": 3.5, "kinetic_energy_and_motion": "F 90%; bends Sb₂F₇ groups"}, {"frequency_cm-1": 279, "symmetry": "Bg", "allowed_in": "Raman", "gruneisen_parameter": 0.25, "slope_cm-1_per_GPa": 6.0, "kinetic_energy_and_motion": "F 89%; bends Sb₂F₇ groups"}, {"frequency_cm-1": 291, "symmetry": "Ag", "allowed_in": "Raman", "gruneisen_parameter": 0.25, "slope_cm-1_per_GPa": 6.2, "kinetic_energy_and_motion": "F 90%; bends Sb₂F₇ groups"}, {"frequency_cm-1": 307, "symmetry": "Au", "allowed_in": "infrared", "gruneisen_parameter": 0.29, "slope_cm-1_per_GPa": 7.4, "kinetic_energy_and_motion": "F 99%; bends Sb₂F₇ groups"}, {"frequency_cm-1": 339, "symmetry": "Bu", "allowed_in": "infrared", "gruneisen_parameter": 0.27, "slope_cm-1_per_GPa": 7.6, "kinetic_energy_and_motion": "F 97%; stretches Sb–F antisymmetrically"}, {"frequency_cm-1": 468, "symmetry": "Bu", "allowed_in": "infrared", "gruneisen_parameter": -0.04, "slope_cm-1_per_GPa": -1.6, "kinetic_energy_and_motion": "F 95%; stretches Sb–F antisymmetrically"}, {"frequency_cm-1": 472, "symmetry": "Bg", "allowed_in": "Raman", "gruneisen_parameter": -0.04, "slope_cm-1_per_GPa": -1.7, "kinetic_energy_and_motion": "F 88%; stretches Sb–F antisymmetrically"}, {"frequency_cm-1": 479, "symmetry": "Au", "allowed_in": "infrared", "gruneisen_parameter": -0.05, "slope_cm-1_per_GPa": -2.2, "kinetic_energy_and_motion": "F 91%; stretches Sb–F antisymmetrically"}, {"frequency_cm-1": 485, "symmetry": "Ag", "allowed_in": "Raman", "gruneisen_parameter": -0.02, "slope_cm-1_per_GPa": -1.0, "kinetic_energy_and_motion": "F 90%; stretches Sb–F antisymmetrically"}, {"frequency_cm-1": 514, "symmetry": "Bg", "allowed_in": "Raman", "gruneisen_parameter": -0.07, "slope_cm-1_per_GPa": -3.2, "kinetic_energy_and_motion": "F 86%; stretches Sb–F antisymmetrically"}, {"frequency_cm-1": 516, "symmetry": "Au", "allowed_in": "infrared", "gruneisen_parameter": -0.1, "slope_cm-1_per_GPa": -4.5, "kinetic_energy_and_motion": "F 86%; stretches Sb–F antisymmetrically"}, {"frequency_cm-1": 527, "symmetry": "Bu", "allowed_in": "infrared", "gruneisen_parameter": -0.13, "slope_cm-1_per_GPa": -5.6, "kinetic_energy_and_motion": "F 86%; stretches Sb–F antisymmetrically"}, {"frequency_cm-1": 531, "symmetry": "Ag", "allowed_in": "Raman", "gruneisen_parameter": -0.26, "slope_cm-1_per_GPa": -11.7, "kinetic_energy_and_motion": "F 86%; stretches Sb–F antisymmetrically"}, {"frequency_cm-1": 549, "symmetry": "Bu", "allowed_in": "infrared", "gruneisen_parameter": -0.11, "slope_cm-1_per_GPa": -4.9, "kinetic_energy_and_motion": "F 87%; stretches Sb–F symmetrically"}, {"frequency_cm-1": 572, "symmetry": "Ag", "allowed_in": "Raman", "gruneisen_parameter": 0.07, "slope_cm-1_per_GPa": 3.6, "kinetic_energy_and_motion": "F 84%, Sb 16%; stretches Sb–F symmetrically"}, {"frequency_cm-1": 578, "symmetry": "Bg", "allowed_in": "Raman", "gruneisen_parameter": -0.13, "slope_cm-1_per_GPa": -6.5, "kinetic_energy_and_motion": "F 86%; stretches Sb–F symmetrically"}, {"frequency_cm-1": 584, "symmetry": "Au", "allowed_in": "infrared", "gruneisen_parameter": -0.08, "slope_cm-1_per_GPa": -4.0, "kinetic_energy_and_motion": "F 86%; stretches Sb–F"}], "bulk_modulus_GPa": 12, "percent_change_of_axes_for_1_percent_of_volume": {"a": 0.04, "b": 0.95, "c": 0.02}}, "ground_state": {"method": "r²SCAN", "program": "dft", "energy_above_hull_meV_per_atom": 20, "magnetic_order": "none"}, "notes_on_the_results": {"notes": ["The lowest frequency is too near zero to tell whether the crystal would distort, since for such a vibration a real one under 50 cm⁻¹ can't be told from an imaginary one.", "Its harmonic spectrum, by frozen waves, has a mode of 19i cm⁻¹ at the zone-boundary point q = (1, 0, 0), so the crystal may distort at 0 K, and all of this is for the undistorted structure.", "The remaining notes are on the crystal's structure and ground state.", "The crystal's relaxation moved far from the starting structure.", "The crystal lies 20 meV per atom above another structure of this formula, a measured one (COD 4343796) in space group C2/c too but with its atoms arranged differently."]}, "run_times": {"this_property": ["r²SCAN relaxation in a fixed cell, 9 runs (20 atoms, 120 k-points): from 11 s (1 step) to 34 s (7 steps) on 16 vCPUs (AMD EPYC), summing to 3.7 min.", "r²SCAN DFPT Γ-point phonons with their ground state, 3 runs (20 atoms, 30 k-points): 25 to 86 s each on 16 vCPUs, summing to 2.3 min.", "Together these used 96 vCPU-minutes."]}}